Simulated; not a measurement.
{"formula": "Ag2SiP2", "space_group": "I-42d", "property": "lattice thermal conductivity", "of": {"temperature_K": 600}, "method": {"name": "the phonons' Boltzmann equation with three-phonon, four-phonon and isotope scattering, and wave-like tunnelling between branches, on forces from r²SCAN", "program": "The DFT code, phono3py 4.13 and FourPhonon 1.3, with our own scripts for the force constants", "known_error": "In our tests near 300 K, some in PBEsol, crystals that were too anharmonic for this method or had imaginary modes came out at 0.3 to 4 times the measured value."}, "notes": ["The crystal is taken as perfectly ordered, and any mixing of its elements on one kind of site, as in a solid solution, would usually lower the conductivity, and greatly if their masses differ widely.", "Wavevectors q are in the reciprocal axes of the conventional cell."], "caution": "Some of these results are doubtful; see the notes after them.", "values": {"conductivity_W_per_m_K": null}, "structure": {"cell": {"a": 6.562, "c": 8.524}, "sites": [["Ag", "8d", 0.4483, 0.25, 0.125], ["Si", "4a", 0, 0, 0], ["P", "8d", 0.8302, 0.25, 0.125]], "relaxed_in": "r²SCAN", "starting_structure": "a calculated one from the Materials Project"}, "ground_state": {"method": "r²SCAN", "program": "dft", "energy_above_hull_meV_per_atom": 0, "magnetic_order": "none"}, "notes_on_the_results": {"notes": ["The conductivity isn't settled, since at 600 K the calculated widths of its phonons are on average 23.2% of their frequencies, counting none as over 100%, and we trust this perturbation theory only up to 8%. Without four-phonon scattering, whose calculated rates are unsure once they are so high, the mean width would be 6.1%. The fitted force constants give no imaginary phonon.", "The solution itself came to 0.43 W/(m K), as a mean over directions. That and the figures below may be far off, and count as no values. In our tests, crystals that were too anharmonic mostly came out at 0.4 to 0.9 times their measured conductivities, but CuI at 4 times. The force constants were fitted to the forces in 128 randomly displaced supercells, with Born charges found by perturbation theory with r²SCAN.", "By direction, the solution came to 0.45 W/(m K) in the plane of a and b, and 0.40 along c.", "The heat capacity is 2.18 MJ/(m³ K). In displacements as large as classical thermal motion's, the cubic forces are 27% of the harmonic ones. The strongest bonds set that figure, which says little of a loosely held atom. Over all the modes, most of which carry little heat, the phonons' widths are on average 23.2% of their frequencies, and would be 6.1% without four-phonon scattering. Four-phonon collisions make 33% of the scattering of those that carry the heat.", "Half of the heat is carried by phonons below 176 cm⁻¹, and nine tenths below 476, in a spectrum that reaches 525 and whose widest gap runs from 283 to 320. Half is carried by free paths of over 0.73 nm, in modes that hold 4.1% of the heat capacity. Half is carried by phonons that are faster than 1.5 km/s, and half by those that live longer than 0.52 ps. These medians follow whichever modes still carry the heat, so more scattering can raise them.", "By frequency, in steps of 50 cm⁻¹ from zero, the shares of the heat are 24, 10, 4, 24, 7, 3, 3, 7, 6 and 9%, with 3% above 500. By branch, counted from the lowest at each wavevector, the first 6 carry 8, 16, 0, 0, 1 and 1%, and the other 24 together 74%.", "These are the 8 modes with the largest shares of the heat on this mesh of 1,134 wavevectors, each with its number of equivalent wavevectors, its frequency, speed and lifetime, and their joint share: branch 2 at q = (1/9, 0, 0), ×4, 15 cm⁻¹, 2.5 km/s, 16 ps, 6.6%; branch 2 at q = (1/9, 1/9, 0), ×4, 24 cm⁻¹, 2.5 km/s, 11 ps, 3.8%; branch 2 at q = (1/9, 0, 1/7), ×8, 21 cm⁻¹, 2.5 km/s, 4.3 ps, 3.1%; branch 1 at q = (1/9, 0, 0), ×4, 12 cm⁻¹, 2.2 km/s, 9.5 ps, 3.0%; branch 1 at q = (1/9, 0, 1/7), ×8, 19 cm⁻¹, 2.1 km/s, 2.4 ps, 1.3%; branch 1 at q = (1/9, 1/9, 0), ×4, 21 cm⁻¹, 2.1 km/s, 4.0 ps, 1.0%; branch 1 at q = (1/9, 1/9, 1/7), ×8, 23 cm⁻¹, 2.1 km/s, 2.2 ps, 1.0%; branch 1 at q = (0, 0, 1/7), ×2, 16 cm⁻¹, 2.6 km/s, 4.0 ps, 0.9%. The modes nearest Γ also stand for the longer waves that the mesh misses, so their shares, and those of the lowest frequencies, depend on the mesh. The four-phonon rates are sampled at random, so the lifetime and share of a mode that is scattered mostly that way can be far off.", "It would be 98% higher without four-phonon scattering, the same with one isotope of each element, and the same by relaxation times. The rise without four-phonon scattering is more than those collisions' share suggests, partly since it rests on modes with little other scattering, which are sampled coarsely. Tunnelling between modes gives 49% of it, or 0.21 W/(m K), which is left out of the shares of the heat above. Our own correction for the longest sound waves, which phono3py's mesh samples poorly, gives 4% of the conductivity. In grains of 100 nm, whose walls scatter every phonon, it is 0.42 W/(m K), or 98% as much. That includes 0.21 W/(m K) of tunnelling, which was calculated again with the walls' scattering added to the modes' widths. Of the heat in those grains, tunnelling aside, half is carried below 180 cm⁻¹ and nine tenths below 477, and the lowest three branches carry 20%. With tunnelling, the conductivity within such a grain is 0.43 W/(m K) along a, 0.43 along b and 0.40 along c. Tunnelling isn't calculated again for the mean values without four-phonon scattering and with one isotope of each element, but is held at 0.21 W/(m K).", "By the fitted force constants, the lowest optical mode at Γ is 40 cm⁻¹, moving the atoms mostly perpendicular to c, with 97% of its kinetic energy on Ag; and the lowest mode of the waves that double the cell, at the zone-boundary point q = (0, 0, 1), is 30 cm⁻¹, with 92% of its kinetic energy on Ag. Under 40 cm⁻¹ the fit can be off by tens of cm⁻¹, and can hide a weak instability. A mode can be low because its atoms are heavy, so these shares needn't show which atom is held most loosely.", "At 600 K its phonons are strongly damped. Heat then also shifts their frequencies, which is left out, and can change the value by a third or more.", "A separate calculation of its harmonic spectrum, by frozen waves, found no imaginary mode at its own wavevectors.", "The remaining notes are on the crystal's structure and ground state.", "In r²SCAN, a gap as narrow as this crystal's is often half the real one, or less."]}, "run_times": {"this_property": ["Drawing of randomly displaced supercells: 1 s on 4 vCPUs (AMD EPYC).", "r²SCAN single point, 132 runs: from 9 s (30 atoms, 36 k-points) to 61 s (50 atoms, 72 k-points) on 16 vCPUs (AMD EPYC), summing to 44 min.", "r²SCAN DFPT permittivity and Born charges with their ground state (10 atoms, 192 k-points, further k-points of its own for the field's response): 29 s on 16 vCPUs (AMD EPYC).", "phono3py and FourPhonon, phonon Boltzmann transport with three-phonon scattering and randomly sampled four-phonon processes, after a fit of force constants to given forces (10 atoms, 1,134 three-phonon q-points): 5.0 min on 16 vCPUs (AMD EPYC).", "Together these used 13 vCPU-hours."]}}